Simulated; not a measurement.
{"formula": "Ti2Nb3Ru", "space_group": "P6_3/mmc", "property": "Mössbauer parameters", "of": {"nucleus": "99Ru"}, "method": {"name": "r²SCAN", "program": "dft", "known_error": "In our tests its isomer shifts missed 11 measured ones by 0.06 mm/s on average, of a range of 1.9."}, "notes": ["The parameters are for atoms at rest. Velocities are for the γ ray of 89.4 keV. The coupling is eQVzz, for the excited level's tabulated quadrupole moment Q of +231 mb (Stone, IAEA, INDC(NDS)-0833, 2021).", "The isomer shift is against Ru metal, from the density at the nucleus by a straight line that is fitted to the measured shifts of 11 sites. Four of those are complex ions, which we calculated in salts of our own choice. We haven't compared this nucleus's calculated couplings with measured ones."], "values": {"sites": {"Ru": {"isomer_shift_mm_per_s": 0.26, "quadrupole_coupling_mm_per_s": 0.64, "Vzz_1e21_V_per_m2": 8.22, "asymmetry": 0, "Vzz_axis": "along c"}}}, "structure": {"cell": {"a": 5.465, "c": 8.244}, "sites": [["Ti", "4f", "1/3", "2/3", 0.0616], ["Nb", "6h", 0.8307, 0.6614, 0.25], ["Ru", "2a", 0, 0, 0]], "relaxed_in": "r²SCAN", "starting_structure": "a guess, made by putting other elements into a known structure and scaling its cell"}, "ground_state": {"method": "r²SCAN", "program": "dft", "energy_above_hull_meV_per_atom": 225, "magnetic_order": "none"}, "notes_on_the_results": {"notes": ["By Löwdin's projections, Ru's d orbitals hold 7.35 electrons, and dxy + dx²−y² − (dxz + dyz)/2 − dz² is −0.07, with z along the axis of Vzz. These counts move charge from anions to cations, so they compare only between sites with like neighbours, and to about 0.03 electron. A positive imbalance makes Vzz more positive, but uneven p orbitals, which aren't counted, often outweigh it."]}, "run_times": {"this_property": ["r²SCAN single point with electric field gradients (12 atoms, 1,152 k-points): 13 s on 16 vCPUs (AMD EPYC).", "r²SCAN single point with electric field gradients (12 atoms, 486 k-points): 14 s on 4 vCPUs (AMD EPYC).", "r²SCAN single point (12 atoms, 486 k-points): 23 s on 4 vCPUs (AMD EPYC).", "Together these used 5.9 vCPU-minutes."]}}